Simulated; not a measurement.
{"formula": "C9H15N3O6S", "space_group": "P-1", "property": "electric field gradients and quadrupole couplings", "method": {"name": "r²SCAN+rVV10", "program": "dft", "known_error": "In our tests on 74 crystals, 83 quadrupole couplings of various elements lay typically 10% from the measured ones, and within 25% four times in five, though small ones can be far off."}, "notes": ["The gradients are for atoms at rest. Vzz is the tensor's principal value of largest size. A coupling is the size of eQVzz/h, for the isotope's tabulated quadrupole moment Q (Stone, IAEA, INDC(NDS)-0833, 2021). A site's number counts its element's sites in the structure's order.", "Our tests had no ²H, and no ¹⁴N in a molecule. Where water or a CH₃, NH₃ or NH₄ group turns, a measured coupling is an average, and can be far smaller.", "The remaining notes are on the crystal's structure and ground state.", "In a crystal of molecules, the gap in r²SCAN+rVV10 was typically 35 to 45% narrower than by G₀W₀ in our tests."], "caution": "Some of these results are doubtful; see the notes after them.", "structure": {"cell": {"a": 5.542, "b": 10.569, "c": 11.091, "alpha": 67.17, "beta": 79.54, "gamma": 82.86}, "sites": [["C", "2i", 0.0162, 0.3368, 0.4233], ["C", "2i", 0.0444, 0.5546, 0.1844], ["C", "2i", 0.1233, 0.5466, 0.7894], ["C", "2i", 0.1702, 0.8586, 0.7112], ["C", "2i", 0.1787, 0.4352, 0.3983], ["C", "2i", 0.1892, 0.5464, 0.2763], ["C", "2i", 0.285, 0.7674, 0.6329], ["C", "2i", 0.2991, 0.8455, 0.4836], ["C", "2i", 0.36, 0.6601, 0.2443], ["H", "2i", 0.0566, 0.6387, 0.0893], ["H", "2i", 0.004, 0.162, 0.8423], ["H", "2i", 0.2094, 0.0537, 0.1637], ["H", "2i", 0.2226, 0.0492, 0.8049], ["H", "2i", 0.2328, 0.0951, 0.935], ["H", "2i", 0.2929, 0.4285, 0.4705], ["H", "2i", 0.3142, 0.9557, 0.4529], ["H", "2i", 0.2923, 0.2112, 0.7782], ["H", "2i", 0.2801, 0.2544, 0.1534], ["H", "2i", 0.3407, 0.9357, 0.1146], ["H", "2i", 0.3226, 0.3933, 0.0071], ["H", "2i", 0.4503, 0.8033, 0.4296], ["H", "2i", 0.4683, 0.729, 0.6581], ["H", "2i", 0.4667, 0.6534, 0.8898], ["H", "2i", 0.4954, 0.2464, 0.0293], ["O", "2i", 0.0615, 0.1343, 0.2639], ["O", "2i", 0.2571, 0.5487, 0.8691], ["O", "2i", 0.3123, 0.0355, 0.0892], ["O", "2i", 0.3308, 0.7658, 0.141], ["O", "2i", 0.3167, 0.9203, 0.7383], ["O", "2i", 0.5153, 0.6435, 0.3186], ["N", "2i", 0.1347, 0.6509, 0.6657], ["N", "2i", 0.1868, 0.1293, 0.8396], ["N", "2i", 0.4065, 0.3101, 0.0758], ["S", "2i", 0.0142, 0.8165, 0.4409]], "relaxed_in": "r²SCAN+rVV10", "starting_structure": "a measured one from the Crystallography Open Database"}, "values": {"sites": {"C1": {"Vzz_1e21_V_per_m2": -2.61, "asymmetry": 0.2}, "C2": {"Vzz_1e21_V_per_m2": 1.57, "asymmetry": 0.53}, "C3": {"Vzz_1e21_V_per_m2": -2.82, "asymmetry": 0.67}, "C4": {"Vzz_1e21_V_per_m2": 3.6, "asymmetry": 0.16}, "C5": {"Vzz_1e21_V_per_m2": 1.52, "asymmetry": 0.64}, "C6": {"Vzz_1e21_V_per_m2": 3.6, "asymmetry": 0.2}, "C7": {"Vzz_1e21_V_per_m2": 3.3, "asymmetry": 0.26}, "C8": {"Vzz_1e21_V_per_m2": 3.12, "asymmetry": 0.55}, "C9": {"Vzz_1e21_V_per_m2": 3.6, "asymmetry": 0.19}, "H1": {"Vzz_1e21_V_per_m2": 2.92, "asymmetry": 0.06, "isotope": "2H", "quadrupole_coupling_size_MHz": 0.202, "highest_NQR_line_MHz": 0.155}, "H2": {"Vzz_1e21_V_per_m2": 2.92, "asymmetry": 0.01, "isotope": "2H", "quadrupole_coupling_size_MHz": 0.202, "highest_NQR_line_MHz": 0.152}, "H3": {"Vzz_1e21_V_per_m2": 3.19, "asymmetry": 0.14, "isotope": "2H", "quadrupole_coupling_size_MHz": 0.22, "highest_NQR_line_MHz": 0.173}, "H4": {"Vzz_1e21_V_per_m2": 2.39, "asymmetry": 0.01, "isotope": "2H", "quadrupole_coupling_size_MHz": 0.165, "highest_NQR_line_MHz": 0.124}, "H5": {"Vzz_1e21_V_per_m2": 2.25, "asymmetry": 0.02, "isotope": "2H", "quadrupole_coupling_size_MHz": 0.156, "highest_NQR_line_MHz": 0.117}, "H6": {"Vzz_1e21_V_per_m2": 2.78, "asymmetry": 0.07, "isotope": "2H", "quadrupole_coupling_size_MHz": 0.192, "highest_NQR_line_MHz": 0.148}, "H7": {"Vzz_1e21_V_per_m2": 2.7, "asymmetry": 0.03, "isotope": "2H", "quadrupole_coupling_size_MHz": 0.187, "highest_NQR_line_MHz": 0.141}, "H8": {"Vzz_1e21_V_per_m2": 2.52, "asymmetry": 0.01, "isotope": "2H", "quadrupole_coupling_size_MHz": 0.174, "highest_NQR_line_MHz": 0.131}, "H9": {"Vzz_1e21_V_per_m2": 2.66, "asymmetry": 0.02, "isotope": "2H", "quadrupole_coupling_size_MHz": 0.184, "highest_NQR_line_MHz": 0.139}, "H10": {"Vzz_1e21_V_per_m2": 3.37, "asymmetry": 0.1, "isotope": "2H", "quadrupole_coupling_size_MHz": 0.233, "highest_NQR_line_MHz": 0.18}, "H11": {"Vzz_1e21_V_per_m2": 2.55, "asymmetry": 0.02, "isotope": "2H", "quadrupole_coupling_size_MHz": 0.176, "highest_NQR_line_MHz": 0.133}, "H12": {"Vzz_1e21_V_per_m2": 2.69, "asymmetry": 0.05, "isotope": "2H", "quadrupole_coupling_size_MHz": 0.186, "highest_NQR_line_MHz": 0.141}, "H13": {"Vzz_1e21_V_per_m2": 2.69, "asymmetry": 0.03, "isotope": "2H", "quadrupole_coupling_size_MHz": 0.186, "highest_NQR_line_MHz": 0.141}, "H14": {"Vzz_1e21_V_per_m2": 2.69, "asymmetry": 0.01, "isotope": "2H", "quadrupole_coupling_size_MHz": 0.186, "highest_NQR_line_MHz": 0.14}, "H15": {"Vzz_1e21_V_per_m2": 2.96, "asymmetry": 0.03, "isotope": "2H", "quadrupole_coupling_size_MHz": 0.204, "highest_NQR_line_MHz": 0.155}, "O1": {"Vzz_1e21_V_per_m2": -12.3, "asymmetry": 0.62, "isotope": "17O", "quadrupole_coupling_size_MHz": 7.6, "highest_NQR_line_MHz": 2.14}, "O2": {"Vzz_1e21_V_per_m2": -12.0, "asymmetry": 0.96, "isotope": "17O", "quadrupole_coupling_size_MHz": 7.42, "highest_NQR_line_MHz": 1.98}, "O3": {"Vzz_1e21_V_per_m2": -12.5, "asymmetry": 0.84, "isotope": "17O", "quadrupole_coupling_size_MHz": 7.75, "highest_NQR_line_MHz": 2.1}, "O4": {"Vzz_1e21_V_per_m2": -13.0, "asymmetry": 0.6, "isotope": "17O", "quadrupole_coupling_size_MHz": 8.04, "highest_NQR_line_MHz": 2.27}, "O5": {"Vzz_1e21_V_per_m2": -12.9, "asymmetry": 0.38, "isotope": "17O", "quadrupole_coupling_size_MHz": 8.02, "highest_NQR_line_MHz": 2.34}, "O6": {"Vzz_1e21_V_per_m2": -13.2, "asymmetry": 0.33, "isotope": "17O", "quadrupole_coupling_size_MHz": 8.17, "highest_NQR_line_MHz": 2.4}, "N1": {"Vzz_1e21_V_per_m2": -5.89, "asymmetry": 0.14, "Vzz_axis": "at 86° to its shortest bond (to C)", "isotope": "14N", "quadrupole_coupling_size_MHz": 2.91, "highest_NQR_line_MHz": 2.29}, "N2": {"Vzz_1e21_V_per_m2": 0.8, "asymmetry": 0.87, "Vzz_axis": "at 12° to the line to its nearest atom, an H", "isotope": "14N", "quadrupole_coupling_size_MHz": 0.396, "highest_NQR_line_MHz": 0.383}, "N3": {"Vzz_1e21_V_per_m2": 0.21, "asymmetry": 0.55, "Vzz_axis": "towards a neighbouring H", "isotope": "14N", "quadrupole_coupling_size_MHz": 0.101, "highest_NQR_line_MHz": 0.09}, "S": {"Vzz_1e21_V_per_m2": -23.2, "asymmetry": 0.8, "isotope": "33S", "quadrupole_coupling_size_MHz": 39.0, "highest_NQR_line_MHz": 21.5}}}, "ground_state": {"method": "r²SCAN+rVV10", "program": "dft", "energy_above_hull_meV_per_atom": 113, "magnetic_order": "none"}, "notes_on_the_results": {"notes": ["By Löwdin's projections, N1's p orbital along the axis of Vzz holds 1.48 electrons, and the two across it 1.19 each on average; N2's p orbital along the axis of Vzz holds 1.40 electrons, and the two across it 1.43 each on average; N3's p orbital along the axis of Vzz holds 1.41 electrons, and the two across it 1.42 each on average. These counts move charge from anions to cations, so they compare only between sites with like neighbours, and to about 0.03 electron. In our tests such counts followed large changes of a gradient, but not always those of about 10%.", "Where the asymmetry is near 1, Vzz's sign and axis say little.", "The remaining notes are on the crystal's structure and ground state.", "Its volume ends 6% smaller than in the measured structure from which it began. The calculation leaves out thermal and zero-point expansion."]}, "run_times": {"this_property": ["r²SCAN+rVV10 single point with electric field gradients (68 atoms, 72 k-points): 37 s on 16 vCPUs (Intel Xeon).", "r²SCAN+rVV10 single point (68 atoms, 72 k-points): 78 s on 16 vCPUs (Intel Xeon).", "Together these used 31 vCPU-minutes."]}}